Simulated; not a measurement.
{"formula": "LaCu4In", "space_group": "F-43m", "property": "electric field gradients and quadrupole couplings", "method": {"name": "r²SCAN", "program": "dft", "known_error": "In our tests on 74 crystals, 83 quadrupole couplings of various elements lay typically 10% from the measured ones, and within 25% four times in five, though small ones can be far off."}, "notes": ["The gradients are for atoms at rest. Vzz is the tensor's principal value of largest size. A coupling is the size of eQVzz/h, for the isotope's tabulated quadrupole moment Q (Stone, IAEA, INDC(NDS)-0833, 2021).", "Spin–orbit coupling is left out, which can move the gradients at and beside In. In our tests it moved some heavy elements' by next to nothing, and Bi's in Bi₂Se₃ by over half.", "The remaining notes are on the crystal's structure and ground state.", "In an intermetallic compound, boride, carbide or silicide of a transition metal, the gap in r²SCAN can be too wide as well as too narrow."], "caution": "The crystal's structure or ground state is in some doubt; see the notes after the results.", "structure": {"cell": {"a": 7.363}, "sites": [["La", "4a", 0, 0, 0], ["Cu", "16e", 0.6234, 0.6234, 0.6234], ["In", "4c", 0.25, 0.25, 0.25]], "relaxed_in": "r²SCAN", "starting_structure": "a calculated one from the Open Quantum Materials Database"}, "values": {"sites": {"La": {"Vzz_1e21_V_per_m2": 0.0}, "Cu": {"Vzz_1e21_V_per_m2": -4.84, "asymmetry": 0.0, "Vzz_axis": "along ⟨111⟩", "isotope": "63Cu", "quadrupole_coupling_size_MHz": 25.8, "highest_NQR_line_MHz": 12.9}, "In": {"Vzz_1e21_V_per_m2": 0.0}}}, "ground_state": {"method": "r²SCAN", "program": "dft", "energy_above_hull_meV_per_atom": 38, "magnetic_order": "none"}, "notes_on_the_results": {"notes": ["Among the atoms of Cu, Vzz lies along 4 different directions.", "By Löwdin's projections, Cu's d orbitals hold 9.75 electrons, and dxy + dx²−y² − (dxz + dyz)/2 − dz² is −0.01, with z along the axis of Vzz. These counts move charge from anions to cations, so they compare only between sites with like neighbours, and to about 0.03 electron. A positive imbalance makes Vzz more positive, but uneven p orbitals, which aren't counted, often outweigh it.", "The remaining notes are on the crystal's structure and ground state.", "Learned potentials relaxed some other structures of this formula and put them higher, and DFT didn't calculate them, so one may still be lower."]}, "run_times": {"this_property": ["r²SCAN single point with electric field gradients (6 atoms, 7×7×7 k-mesh): 5 s on 4 vCPUs (AMD EPYC).", "r²SCAN single point (6 atoms, 7×7×7 k-mesh): 8 s on 4 vCPUs (AMD EPYC).", "Together these used 52 vCPU-seconds."]}}